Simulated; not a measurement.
{"formula": "MoNi3Pt", "space_group": "P-1", "property": "Bader charges", "method": {"name": "r²SCAN, with Bader's analysis of the density", "program": "our DFT code", "known_error": "In our tests on over 100 crystals, our DFT code's and VASP's mean charges of an element differed by 0.01 e in the median, and by about 0.3 e at most, in perchlorates, where our DFT code's match a calculation with all the electrons."}, "notes": ["A Bader charge is not an oxidation state: in a salt it's usually smaller, and in an alloy it also counts how the atoms share the space.", "Our own script averages the atoms' charges, and gives any maximum of the density on a bond between two like atoms of a non-metal or metalloid to those atoms.", "Electrons between the atoms, as in an electride, count as an atom's unless the density has a maximum there.", "The values leave out spin–orbit coupling."], "caution": "The crystal's structure or ground state is in some doubt; see the notes after the results.", "values": {"mean_charges_e": {"Mo": 0.77, "Ni": 0.0, "Pt": -0.76}, "mean_basin_volumes_Å3": {"Mo": 12.9, "Ni": 10.9, "Pt": 16.7}}, "structure": {"cell": {"a": 4.562, "b": 5.171, "c": 5.801, "alpha": 77.59, "beta": 75.08, "gamma": 72.73}, "sites": [["Mo", "2i", 0.0134, 0.2383, 0.4912], ["Ni", "2i", 0.191, 0.0569, 0.0923], ["Ni", "2i", 0.2001, 0.5489, 0.0939], ["Ni", "2i", 0.4049, 0.8439, 0.712], ["Pt", "2i", 0.4098, 0.337, 0.7078]], "relaxed_in": "r²SCAN", "starting_structure": "a calculated one from the Alexandria database"}, "ground_state": {"method": "r²SCAN", "program": "our DFT code", "energy_above_hull_meV_per_atom": 104, "magnetic_order": "ferromagnetic", "kind_of_order_is_decided_in_this_method": false}, "notes_on_the_results": {"notes": ["The remaining notes are on the crystal's structure and ground state.", "The magnetic order is undecided, since the lowest states are too close to rank with confidence. DFT often gives a metal weak moments that the real one lacks, so this one's may not be real."]}, "run_times": {"this_property": ["Our DFT code, r²SCAN single point with Bader charges (10 atoms, 704 k-points, spin-polarised): 4.2 min on 16 vCPUs (Intel Xeon)."]}}